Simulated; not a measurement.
{"formula": "Ca2Cu15Zn2", "space_group": "R-3m", "property": "orbital make-up of the electronic states", "method": {"name": "r²SCAN, with Löwdin's projections of the states", "program": "our DFT code", "known_error": "In our tests on 61 crystals, our DFT code and VASP agreed within 0.05 eV on a centre and 1 point on a share nine times in ten, but another choice of orbitals often changes a share by 10 to 60% of itself, and typically moves a centre by 0.1 eV, or by 0.3 for an early metal's d and 0.7 for a metal's p."}, "notes": ["Our DFT code projects the states on free atoms' orbitals, made orthogonal by Löwdin's method, and our own script averages over energy, so counts and shares are approximate.", "A shell's centre is the mean energy of the middle 80% of its filled states, over all its element's atoms, and its marks are the means around their 10% and 90% points. Its count includes its share of the bonds, so a formally empty shell has one too.", "In our tests against measurement (in arXiv:1505.05245 and arXiv:2007.11150), r²SCAN put the d states of Zn and Cd 1.6 to 3.2 eV too high.", "Energies are from the Fermi level, and states are counted down to −12 eV, or −17 for Zn 3d. A shell may have gaps between its marks, so its centre is a mean and needn't be a level. Weight in a distant band can pull a mark far out, and the centre too.", "Densities of states are of both spins, and are converged to about 5%, except beside narrow peaks and in dips. Those at the Fermi level are averaged over about 0.1 eV, so beside a steep edge they take in its tail.", "The empty d shell of Ca is projected on for the shares, and not for the counts.", "The d shell of Ca is wide enough to take in part of the neighbours' states, so its weight at the Fermi level can be too high."], "caution": "Some of these results are doubtful; see the notes after them.", "values": {"filled_shells": {"Cu 3d": {"electrons_per_atom": 9.8, "centre_eV": -3.12, "lower_mark_eV": -4.4, "upper_mark_eV": -2.0}, "Zn 3d": {"electrons_per_atom": 10.0, "centre_eV": -7.73, "lower_mark_eV": -8.0, "upper_mark_eV": -7.2}}, "states_at_the_fermi_level_per_eV_per_atom": 0.36, "mean_states_per_eV_per_atom_in_ranges_from_the_fermi_level": {"−1.5 to 0 eV": 0.33, "−0.3 to 0 eV": 0.33, "0 to 0.3 eV": 0.37, "0 to 1.5 eV": 0.37}, "shares_at_the_fermi_level_percent": {"Cu 3d": 22, "Ca 3d": 10, "the rest": 68}, "states_at_the_fermi_level_per_eV_per_atom_of_its_element": {"Ca 3d": 0.34, "Cu 3d": 0.1, "Zn 3d": 0.007}}, "structure": {"cell": {"a": 8.527, "c": 12.447}, "sites": [["Ca", "6c", 0, 0, 0.3473], ["Cu", "9d", 0.5, 0, 0.5], ["Cu", "18f", 0.2964, 0, 0], ["Cu", "18h", 0.1649, 0.8351, 0.1776], ["Zn", "6c", 0, 0, 0.1001]], "relaxed_in": "r²SCAN", "starting_structure": "a calculated one from the Alexandria database"}, "ground_state": {"method": "r²SCAN", "program": "our DFT code", "energy_above_hull_meV_per_atom": 17, "magnetic_order": "none"}, "notes_on_the_results": {"notes": ["Within 1.5 eV of the Fermi level the density of states, per eV and atom and averaged over about 0.1 eV, is highest (0.44) at +0.60 eV. Within 1.5 eV of the Fermi level it is lowest (0.27) at the upper end of that range.", "The rest of the states lies in shells that aren't named, such as most elements' outer s, or in no orbital, as between the atoms. At the Fermi level it is so large that the named shells are a poor description. Most metals' empty p shells aren't projected on, so their neighbours' counts and shares take in part of that weight."]}, "run_times": {"this_property": ["Our DFT code, r²SCAN single point with density of states, 2 runs (19 atoms, 6×6×6 k-mesh, 11×11×11 k-mesh for the density of states): 1.8 to 2.2 min each on 16 vCPUs (Intel Xeon).", "Of these, the runs added for the analysis of the shells (methods run: r²SCAN) used 29 vCPU-minutes.", "Of these, the runs added for the analysis of the Fermi level (methods run: r²SCAN) used 36 vCPU-minutes.", "A calculation may also rest on runs that weren't added for it."]}}